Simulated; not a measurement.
{"formula": "Tm2ZnS4", "space_group": "Pnma", "property": "the gap and the moments in a hybrid functional", "method": {"name": "a hybrid functional, starting from the crystal as relaxed in r²SCAN", "program": "dft", "settings": {"hybrid": "B3LYP"}, "run_in": "B3LYP", "as_run": ["The DFT code calculated the crystal as relaxed in r²SCAN, with no atom moved, in B3LYP, which has 20% exact exchange at every range, with parameters fitted to molecules."], "in_general": "Bands and any moments are made self-consistent in the hybrid from the ground state's magnetic order, with atoms held and without spin–orbit coupling. The less a crystal screens, the more exact exchange it needs. In our tests against 125 nonmagnetic solids' measured gaps, HSE06 was mostly nearer where PBE0 gave under 5 eV, which averaged 0.5 too wide. PBE0 was nearer above. Beyond 6.5 eV both fell short. The DFT code gives the levels and the moments, and our own scripts find the band edges among them.", "caveats": ["The 4f electrons of Tm are held in the core, so these bands lack their levels, some of which may really lie inside a gap.", "Our PAW files hold the 4f electrons of Tm in the core, as those of a trivalent ion, so its 4f moments and levels are left out unless a method treats that shell by name."]}, "notes": ["The DFT code calculated the crystal as relaxed in r²SCAN, with no atom moved, in B3LYP, which has 20% exact exchange at every range, with parameters fitted to molecules.", "The 4f electrons of Tm are held in the core, so these bands lack their levels, some of which may really lie inside a gap."], "structure": {"cell": {"a": 13.311, "b": 7.748, "c": 6.253}, "sites": [["Tm", "4a", 0, 0, 0], ["Tm", "4c", 0.2345, 0.25, 0.4962], ["Zn", "4c", 0.4084, 0.25, 0.912], ["S", "4c", 0.0707, 0.25, 0.7442], ["S", "4c", 0.4099, 0.25, 0.2761], ["S", "8d", 0.1681, 0.5121, 0.2436]], "relaxed_in": "r²SCAN", "starting_structure": "a measured one from the Crystallography Open Database"}, "values": {"band_gap_by_B3LYP_in_eV": 3.76}, "notes_on_the_results": {"notes": ["Band gap (B3LYP): 3.76 eV, direct, at Γ. r²SCAN's own gap is 2.78 eV, and direct."]}, "run_times": {"this_calculation": ["B3LYP single point with band energies (28 atoms, 18 k-points, bands at 5 k-points): 4.0 min on 32 vCPUs (AMD EPYC)."]}}